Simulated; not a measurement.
{"formula": "HfMoO4", "space_group": "I4_1/amd", "property": "band gap and magnetic moments under pressure", "method": {"name": "r²SCAN+U (U = 2.7 eV on Mo), from cells of slightly less and more volume with the shape and atoms relaxed, at 0 K", "program": "dft", "known_error": "In our tests of r²SCAN on nine mostly stiff crystals without moments, the gap's dE/d ln V was on average 1.0 eV from the measured one and its dE/dP 7 meV per GPa, though a soft crystal's error per GPa can be many times that, and those tests say nothing of a magnet's slopes."}, "notes": ["The slopes leave out spin–orbit coupling, which can change them.", "The remaining notes are on the crystal's structure and ground state.", "The gap in r²SCAN+U may be too narrow, but a U on Mo or W can also open a gap in a crystal that is really a metal.", "r²SCAN+U can choose the wrong magnetic order, or give one to a crystal that really has none."], "caution": "Some of these results are doubtful; see the notes after them.", "values": {"gap_slope_with_pressure_meV_per_GPa": 2.7, "gap_slope_with_log_volume_eV": -0.75, "least_direct_gap_slope_with_log_volume_eV": -1.82, "log_moment_slope_with_log_volume": 0.33, "hydrostatic_bulk_modulus_GPa": 278}, "structure": {"origin_choice": 2, "cell": {"a": 5.002, "c": 10.005}, "sites": [["Hf", "4a", 0, 0.75, 0.125], ["Mo", "4b", 0, 0.25, 0.375], ["O", "16f", 0.2544, 0, 0]], "relaxed_in": "r²SCAN+U (U = 2.7 eV on Mo)", "starting_structure": "a calculated one from the Alexandria database"}, "ground_state": {"method": "r²SCAN+U", "program": "dft", "energy_above_hull_meV_per_atom": 50, "band_gap_eV": 3.01, "band_gap_with_spin_orbit_eV": 3.01, "magnetic_order": "ferromagnetic"}, "notes_on_the_results": {"notes": ["With 2% less and more volume (steps of 0.02 in ln V), and the shape and atoms relaxed, in the same magnetic order, the pressure changes by +5.80 and −5.32 GPa, which is a bulk modulus of 278 GPa. Each 1% of volume changes a by 0.33% and c by 0.33%.", "The r²SCAN+U gap changes by +13 meV when squeezed and by −17 meV when stretched, so dE/d ln V is −0.75 eV and dE/dP is 2.7 meV per GPa.", "The least direct gap changes by +35 meV when squeezed and by −38 meV when stretched, so its dE/d ln V is −1.82 eV and its dE/dP is 6.5 meV per GPa.", "The integral of the spin density's size, which is 0.36 μB per atom, changes by −0.62% when squeezed and by +0.68% when stretched, so d ln m/d ln V is 0.33. The net moment doesn't change.", "A slope of under 1 eV in the volume is within the method's error, so even its sign is unsure.", "The remaining notes are on the crystal's structure and ground state.", "The gap depends on the magnetic order: on the k-points of the final runs in r²SCAN+U, an order with opposed spins at +1.9 meV per Mo has a gap about 0.4 eV wider than the given order's."]}, "run_times": {"this_property": ["r²SCAN+U relaxation in a fixed cell, 5 runs (12 atoms, 288 k-points, spin-polarised): from 9 s (1 step) to 17 s (2 steps) on 16 vCPUs (AMD EPYC), summing to 61 s.", "r²SCAN+U single point with band energies, 3 runs (12 atoms, 288 k-points, bands at 23 k-points, spin-polarised): 18 to 19 s each on 4 vCPUs (AMD EPYC), summing to 56 s.", "Together these used 20 vCPU-minutes."]}}